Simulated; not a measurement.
{"formula": "GeSiO4", "space_group": "I-4", "property": "surface energy and band edges", "of": {"face": "(1 0 1)", "terminations": ["GeO, with O at 0.54 Å beneath it as cut", "O, with SiO at 1.47 Å beneath it as cut"]}, "method": {"name": "r²SCAN on a slab", "program": "dft"}, "notes": ["The cut breaks 4.5 Ge–O (1.74 Å) bonds per nm², for the two new faces together.", "The slab's two sides differ, so its energy and stress are their means, and any pair of numbers is in the order of the terminations.", "The slab is bare and stoichiometric. A learned potential (PET-OMat) chose its cut.", "The remaining notes are on the crystal's structure and ground state.", "The gap in r²SCAN is typically 20 to 30% too narrow, by our tests."], "caution": "Some of these results are doubtful; see the notes after them.", "structure": {"cell": {"a": 4.965, "c": 7.439}, "sites": [["Ge", "2a", 0, 0, 0], ["Si", "2c", 0, 0.5, 0.25], ["O", "8g", 0.1288, 0.2606, 0.1294]], "relaxed_in": "r²SCAN", "starting_structure": "a calculated one from the Alexandria database", "slab": {"atoms": 36, "thickness_A": 24.8, "surface_cell": {"a": 4.97, "b": 5.11, "gamma": 119.0}}}, "values": {"mean_surface_energy_J_per_m2": null, "ionisation_energy_eV": null, "electron_affinity_eV": null}, "ground_state": {"method": "r²SCAN", "program": "dft", "energy_above_hull_meV_per_atom": 50, "magnetic_order": "none"}, "notes_on_the_results": {"notes": ["As cut, the slab has an electric field inside, from a polar cut or from charge that passes between its sides, and it wasn't relaxed. Another termination of this face needn't have one. Such a field tilts a slab's levels, and makes its energy depend on its thickness. So its figures are unreliable, and none is given as a value."], "on_the_method": {"known_error": "None applies, since it gives no value."}}, "run_times": {"this_property": ["The learned potential PET-OMat, first guess at the structure, which DFT may not use (6 atoms): 10 s on 4 vCPUs (Intel Xeon).", "The learned potential PET-OMat, screening and relaxations of candidate slabs, 4 runs (at most 128 atoms): from 73 s (1 face) to 4.6 min (12 faces) on 16 vCPUs, summing to 9.7 min.", "r²SCAN relaxation in a fixed cell, 2 runs (30 atoms, 12 k-points, cell with vacuum): 31 s (6 steps) and 47 s (7 steps) on 4 vCPUs (AMD EPYC 9R45).", "r²SCAN relaxation in a fixed cell, 2 runs (12 k-points, cell with vacuum): 56 s (48 atoms, 11 steps) and 64 s (42 atoms, 12 steps) on 16 vCPUs (AMD EPYC).", "r²SCAN single point, 9 runs: from 7 s (6 atoms, 120 k-points) to 61 s (6 atoms, 1,936 k-points) on 4 vCPUs, summing to 3.0 min.", "r²SCAN single point, 13 runs: from 18 s (48 atoms, 15 k-points, cell with vacuum) to 4.1 min (72 atoms, 66 k-points, cell with vacuum) on 16 vCPUs (AMD EPYC), summing to 18 min.", "r²SCAN single point with band energies, 2 runs (cell with vacuum): 51 s (42 atoms, 12 k-points, bands at 29 k-points) and 56 s (48 atoms, 15 k-points, bands at 22 k-points) on 16 vCPUs (AMD EPYC).", "r²SCAN single point with band energies, 2 runs (6 atoms, bands at 1 k-point): 5 s (4×4×4 k-mesh) and 7 s (75 k-points) on 4 vCPUs (AMD EPYC).", "HSE06 single point with band energies (6 atoms, 4×4×4 k-mesh, bands at 1 k-point): 12 s on 16 vCPUs (Intel Xeon).", "HSE06 single point (30 atoms, 6 k-points, cell with vacuum): 3.8 min on 16 vCPUs (AMD EPYC).", "Together these used 9.8 vCPU-hours.", "These runs were for 5 cuts of its faces together."]}}